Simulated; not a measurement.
{"series": "The ions of WCl₂₋ₙBrₙ, in the gas", "what_changes": "the number of Cl ligands that Br replaces, n", "about": "These values are gathered from the members' own records, and the series may have further members that aren't given here. A pair of members is compared in the methods that have both. The methods disagree on it if two put it in opposite orders, each by more than any stated margin, and it's otherwise too close to tell if one is within that margin. Signs are counted likewise. A percentage is null where the mean size is within the margin. Agreement between methods doesn't show that they're right.", "quantities": [{"quantity": "the vertical ionisation energy, in eV", "methods_and_checks": ["Single points in PySCF, in a triple-zeta basis with diffuse functions (quadruple zeta for CCSD(T)), on ωB97X-D3(BJ) structures, with a shared spin–orbit shift and, unless the value is vertical, zero-point energy. A member may never have been made. The check that follows covers only the members that are marked as within it. On 24 measured vertical ionisation energies of transition metals' compounds (d⁰ and d¹⁰ halides and oxides, metallocenes and two carbonyls), ωB97M-V is off by a mean of 0.22 eV (2.3%), which passes the limit of 5% that was set beforehand, as do its trends."], "members": [{"member": "WCl2", "note": "The triplet of WCl2 lies too close to its quintet to be sure of its spin.", "ωB97M-V": 8.3, "PBE0-D3(BJ)": 8.29, "r²SCAN-D4": 8.16, "B2GP-PLYP-D3(BJ)": 8.17, "CCSD(T)": 8.21}, {"member": "WClBr", "note": "The triplet of WClBr lies too close to its quintet to be sure of its spin.", "ωB97M-V": 8.23, "PBE0-D3(BJ)": 8.18, "r²SCAN-D4": 8.05, "B2GP-PLYP-D3(BJ)": 8.05, "CCSD(T)": 8.11}, {"member": "WBr2", "ωB97M-V": 8.17, "PBE0-D3(BJ)": 8.08, "r²SCAN-D4": 7.95, "B2GP-PLYP-D3(BJ)": 7.95, "CCSD(T)": 8.01}], "agreement": {"margin": 0.05, "all methods": {"on_each_member's_sign": {"agree": 3, "disagree": 0}, "on_each_pair's_order": {"agree": 3, "disagree": 0}}, "PBE0-D3(BJ) against ωB97M-V": {"on_each_member's_sign": {"agree": 3, "disagree": 0}, "on_each_pair's_order": {"agree": 3, "disagree": 0}, "mean_difference": -0.05, "mean_absolute_difference_as_percent_of_the_mean_size": 0.6, "mean_absolute_difference_in_changes_between_members_as_percent_of_their_mean_size": 61.5}, "r²SCAN-D4 against ωB97M-V": {"on_each_member's_sign": {"agree": 3, "disagree": 0}, "on_each_pair's_order": {"agree": 3, "disagree": 0}, "mean_difference": -0.18, "mean_absolute_difference_as_percent_of_the_mean_size": 2.2, "mean_absolute_difference_in_changes_between_members_as_percent_of_their_mean_size": 61.5}, "B2GP-PLYP-D3(BJ) against ωB97M-V": {"on_each_member's_sign": {"agree": 3, "disagree": 0}, "on_each_pair's_order": {"agree": 3, "disagree": 0}, "mean_difference": -0.177, "mean_absolute_difference_as_percent_of_the_mean_size": 2.1, "mean_absolute_difference_in_changes_between_members_as_percent_of_their_mean_size": 69.2}, "CCSD(T) against ωB97M-V": {"on_each_member's_sign": {"agree": 3, "disagree": 0}, "on_each_pair's_order": {"agree": 3, "disagree": 0}, "mean_difference": -0.123, "mean_absolute_difference_as_percent_of_the_mean_size": 1.5, "mean_absolute_difference_in_changes_between_members_as_percent_of_their_mean_size": 53.8}}}, {"quantity": "the adiabatic ionisation energy, in eV", "methods_and_checks": ["Single points in PySCF, in a triple-zeta basis with diffuse functions (quadruple zeta for CCSD(T)), on ωB97X-D3(BJ) structures, with a shared spin–orbit shift and, unless the value is vertical, zero-point energy. A member may never have been made. Each ion has the lowest form that any start reached. Other isomers weren't searched for, and may lie lower. The check that follows covers only the members that are marked as within it. On 23 measured adiabatic ionisation energies of transition metals' compounds (small oxides, carbonyls, Cp compounds and three monofluorides), ωB97M-V is off by a mean of 0.22 eV (2.9%), which passes the limit of 5% that was set beforehand, as do its trends."], "members": [{"member": "WCl2", "note": "The triplet of WCl2 lies too close to its quintet to be sure of its spin.", "ωB97M-V": 8.04, "PBE0-D3(BJ)": 8.02, "r²SCAN-D4": 7.92, "B2GP-PLYP-D3(BJ)": 7.91, "CCSD(T)": 7.98}, {"member": "WClBr", "note": "The triplet of WClBr lies too close to its quintet to be sure of its spin.", "ωB97M-V": 7.99, "PBE0-D3(BJ)": 7.94, "r²SCAN-D4": 7.83, "B2GP-PLYP-D3(BJ)": 7.83, "CCSD(T)": 7.91}, {"member": "WBr2", "ωB97M-V": 7.94, "PBE0-D3(BJ)": 7.86, "r²SCAN-D4": 7.76, "B2GP-PLYP-D3(BJ)": 7.75, "CCSD(T)": 7.84}], "agreement": {"margin": 0.05, "all methods": {"on_each_member's_sign": {"agree": 3, "disagree": 0}, "on_each_pair's_order": {"agree": 1, "disagree": 0, "too_close_to_tell": 2}}, "PBE0-D3(BJ) against ωB97M-V": {"on_each_member's_sign": {"agree": 3, "disagree": 0}, "on_each_pair's_order": {"agree": 1, "disagree": 0, "too_close_to_tell": 2}, "mean_difference": -0.05, "mean_absolute_difference_as_percent_of_the_mean_size": 0.6, "mean_absolute_difference_in_changes_between_members_as_percent_of_their_mean_size": 60.0}, "r²SCAN-D4 against ωB97M-V": {"on_each_member's_sign": {"agree": 3, "disagree": 0}, "on_each_pair's_order": {"agree": 1, "disagree": 0, "too_close_to_tell": 2}, "mean_difference": -0.153, "mean_absolute_difference_as_percent_of_the_mean_size": 1.9, "mean_absolute_difference_in_changes_between_members_as_percent_of_their_mean_size": 60.0}, "B2GP-PLYP-D3(BJ) against ωB97M-V": {"on_each_member's_sign": {"agree": 3, "disagree": 0}, "on_each_pair's_order": {"agree": 1, "disagree": 0, "too_close_to_tell": 2}, "mean_difference": -0.16, "mean_absolute_difference_as_percent_of_the_mean_size": 2.0, "mean_absolute_difference_in_changes_between_members_as_percent_of_their_mean_size": 60.0}, "CCSD(T) against ωB97M-V": {"on_each_member's_sign": {"agree": 3, "disagree": 0}, "on_each_pair's_order": {"agree": 1, "disagree": 0, "too_close_to_tell": 2}, "mean_difference": -0.08, "mean_absolute_difference_as_percent_of_the_mean_size": 1.0, "mean_absolute_difference_in_changes_between_members_as_percent_of_their_mean_size": 40.0}}}, {"quantity": "the adiabatic electron affinity, in eV", "methods_and_checks": ["Single points in PySCF, in a triple-zeta basis with diffuse functions (quadruple zeta for CCSD(T)), on ωB97X-D3(BJ) structures, with a shared spin–orbit shift and, unless the value is vertical, zero-point energy. A member may never have been made. Each ion has the lowest form that any start reached. Other isomers weren't searched for, and may lie lower. The check that follows covers only the members that are marked as within it. On 36 measured adiabatic electron affinities of transition metals' compounds (mostly oxides and carbonyls, with only two halides), ωB97M-V is off by a mean of 0.20 eV (9.8%), which passes the limit of 12% that was set beforehand, as do its trends."], "members": [{"member": "WCl2", "note": "The methods disagree on the spin of WCl2⁻: the sextet is lower in PBE0-D3(BJ) and r²SCAN-D4, by up to 0.41 eV. The relaxed WCl2⁻ is taken as the quartet in every method. The triplet of WCl2 lies too close to its quintet to be sure of its spin.", "ωB97M-V": 2.15, "PBE0-D3(BJ)": 1.78, "r²SCAN-D4": 1.65, "B2GP-PLYP-D3(BJ)": 2.03, "CCSD(T)": 2.07}, {"member": "WClBr", "note": "With the spin–orbit shift, which the relaxation lacks, the relaxed WClBr⁻ is 0.06 eV higher than at the neutral's structure, so it may not be the lowest form. The triplet of WClBr lies too close to its quintet to be sure of its spin. Its own record has more doubts.", "ωB97M-V": 1.88, "PBE0-D3(BJ)": 1.94, "r²SCAN-D4": 1.89, "B2GP-PLYP-D3(BJ)": 1.85, "CCSD(T)": 1.97}, {"member": "WBr2", "note": "The quartet of WBr2⁻ lies too close to its sextet to be sure of its spin.", "ωB97M-V": 2.0, "PBE0-D3(BJ)": 2.05, "r²SCAN-D4": 2.0, "B2GP-PLYP-D3(BJ)": 1.96, "CCSD(T)": 2.09}], "agreement": {"margin": 0.05, "all methods": {"on_each_member's_sign": {"agree": 3, "disagree": 0}, "on_each_pair's_order": {"agree": 1, "disagree": 2}}, "PBE0-D3(BJ) against ωB97M-V": {"on_each_member's_sign": {"agree": 3, "disagree": 0}, "on_each_pair's_order": {"agree": 1, "disagree": 2}, "mean_difference": -0.0867, "mean_absolute_difference_as_percent_of_the_mean_size": 8.0, "mean_absolute_difference_in_changes_between_members_as_percent_of_their_mean_size": 159.3}, "r²SCAN-D4 against ωB97M-V": {"on_each_member's_sign": {"agree": 3, "disagree": 0}, "on_each_pair's_order": {"agree": 1, "disagree": 2}, "mean_difference": -0.163, "mean_absolute_difference_as_percent_of_the_mean_size": 8.5, "mean_absolute_difference_in_changes_between_members_as_percent_of_their_mean_size": 188.9}, "B2GP-PLYP-D3(BJ) against ωB97M-V": {"on_each_member's_sign": {"agree": 3, "disagree": 0}, "on_each_pair's_order": {"agree": 3, "disagree": 0}, "mean_difference": -0.0633, "mean_absolute_difference_as_percent_of_the_mean_size": 3.2, "mean_absolute_difference_in_changes_between_members_as_percent_of_their_mean_size": 33.3}, "CCSD(T) against ωB97M-V": {"on_each_member's_sign": {"agree": 3, "disagree": 0}, "on_each_pair's_order": {"agree": 2, "disagree": 0, "too_close_to_tell": 1}, "mean_difference": 0.0333, "mean_absolute_difference_as_percent_of_the_mean_size": 4.3, "mean_absolute_difference_in_changes_between_members_as_percent_of_their_mean_size": 63.0}}}, {"quantity": "the peak of the total cross section for ionisation by electrons, in Å²", "methods_and_checks": ["The binary-encounter-Bethe (BEB) model, on PySCF's Hartree–Fock orbitals with its threshold moved to DFT's ionisation energy, or on G₀W₀'s levels from ωB97X-D3(BJ). Both have core potentials beyond Ne. On 1 measured peak cross section of a transition metal's compound, BEB on Hartree–Fock's levels is off by 0.30 Å² (2.0%), but that is too few to judge."], "members": [{"member": "WCl2", "note": "The triplet of WCl2 lies too close to its quintet to be sure of its spin.", "BEB on Hartree–Fock's levels": 11.3, "BEB on G₀W₀'s levels": 13.0}, {"member": "WClBr", "note": "The triplet of WClBr lies too close to its quintet to be sure of its spin.", "BEB on Hartree–Fock's levels": 12.1, "BEB on G₀W₀'s levels": 13.9}, {"member": "WBr2", "BEB on Hartree–Fock's levels": 13.0, "BEB on G₀W₀'s levels": 14.8}], "agreement": {"BEB on G₀W₀'s levels against BEB on Hartree–Fock's levels": {"on_each_member's_sign": {"agree": 3, "disagree": 0}, "on_each_pair's_order": {"agree": 3, "disagree": 0}, "mean_difference": 1.77, "mean_absolute_difference_as_percent_of_the_mean_size": 14.6, "mean_absolute_difference_in_changes_between_members_as_percent_of_their_mean_size": 5.9}}}, {"quantity": "the mean static electronic polarisability, in Å³", "methods_and_checks": ["ωB97M-V without its VV10 term, in PySCF, with all electrons in x2c-TZVPPall and diffuse functions. The polarisability is the electronic part alone, from the dipole in small static fields. The check that follows covers only the members that are marked as within it. On 16 measured polarisabilities (of hydrides, halides, three metallocenes and OsO4), ωB97M-V is off by a mean of 0.31 Å³ (3.6%), which passes the limit of 6% that was set beforehand, as do its trends."], "members": [{"member": "WCl2", "note": "The triplet of WCl2 lies too close to its quintet to be sure of its spin.", "ωB97M-V": 10.9}, {"member": "WClBr", "note": "The triplet of WClBr lies too close to its quintet to be sure of its spin.", "ωB97M-V": 12.1}, {"member": "WBr2", "ωB97M-V": 13.3}]}]}